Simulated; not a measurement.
{"title": "The residual resistivity of amorphous Cu65Si35", "composition, at.%": {"Cu": 65.0, "Si": 35.0}, "series": ["The residual resistivity of amorphous Cu–Si"], "method": "The Kubo–Greenwood formula, summed by our own script on the levels and velocities of plane-wave PAW DFT in VASP 6.6.1, in r²SCAN, PBEsol and LDA, all on structures that PBEsol relaxed at 400 eV on 2×2×2 k-points. Each method has one self-consistent run on each cell, on 8 other inequivalent k-points, at 400 eV, with a Gaussian smearing of 0.1 eV and the PBE PAW datasets Si and Cu. The runs have no spin, and no moments were tried. A periodic cell conducts perfectly by itself, so each one's conductivity, as a mean over directions, was summed with an added scattering rate η of 0.1 to 0.5 eV (a Lorentzian's half width), and fitted to 1/(ρ + aη) + cη. The result is the cells' mean ρ, and the extrapolation is our own. The atoms are at rest, so it leaves out phonons, as well as grain boundaries, surfaces, spin–orbit coupling and localisation beyond the cell.", "structures found by": "Three glasses of 140 atoms in a cube were quenched on the learned potential PET-MAD-XS, which has no spin, with every mass set to 40 u. Each random packing was held at 2400 K for 4 ps, cooled to 720 K at a fixed volume, in 20 ps, and then further at zero pressure. The learned potential PET-MAD relaxed its atoms, and PBEsol then relaxed those and its volume. That is a far faster quench than any real one, and a deposited film may be less dense, differently ordered, partly crystalline or of several phases.", "our tests": "We haven't tested the size of the glass's cell, or the speed of its quench.", "lab check": "This method missed its lab check on glasses. r²SCAN (or PBEsol, for one with moments) was off by a factor of 1.5 on average, where our limit for passing is 1.35, against the measured resistivities of 14 amorphous alloys of transition metals with Si, Al or N. It was too low for 12 of them, and sevenfold too low for the richest in Si. It also put two of Ti with Si in the wrong order, among three pairs that differ only in composition. All were of two elements, only one had N, and none had Cu, Ru, Rh, Ir, B, C, O or two transition metals.", "results": {"r²SCAN": {"the residual resistivity, in µΩ·cm": 118, "the same from each cell alone, µΩ·cm": [132, 103, 120], "the same from η of 0.2 to 0.6 eV, µΩ·cm": 121, "states at the Fermi level, per eV and atom": 0.26}, "PBEsol": {"the residual resistivity, in µΩ·cm": 107, "the same from each cell alone, µΩ·cm": [119, 94.0, 109], "the same from η of 0.2 to 0.6 eV, µΩ·cm": 111, "states at the Fermi level, per eV and atom": 0.27}, "LDA": {"the residual resistivity, in µΩ·cm": 105, "the same from each cell alone, µΩ·cm": [117, 92.3, 106], "the same from η of 0.2 to 0.6 eV, µΩ·cm": 109, "states at the Fermi level, per eV and atom": 0.27}}, "the methods' range, as % of their mean": 12, "each element's rough share of the states at the Fermi level within the atoms' spheres, in r²SCAN, %": {"Cu": 75, "Si": 25}, "the relaxed cells, in PBEsol": {"density, g/cm³": 6.74, "shortest and typical distance from an atom of the first element to the nearest of the second, Å": {"Si–Si": [2.31, 2.5], "Si–Cu": [2.27, 2.36], "Cu–Cu": [2.36, 2.47]}}, "the first cell": {"vectors, Å": [[12.089, 0.0, 0.0], [0.0, 12.089, 0.0], [0.0, 0.0, 12.089]], "atoms, Å": [["Si", 5.17, 8.74, 11.53], ["Si", 11.44, 7.89, 3.63], ["Si", 2.26, 4.4, 5.23], ["Si", 6.05, 11.15, 3.06], ["Si", 11.33, 3.39, 7.52], ["Si", 7.98, 12.08, 11.36], ["Si", 10.94, 3.82, 0.44], ["Si", 1.1, 4.48, 0.67], ["Si", 8.89, 8.28, 7.17], ["Si", 9.91, 11.53, 2.11], ["Si", 6.74, 2.06, 7.74], ["Si", 7.78, 2.91, 1.49], ["Si", 5.17, 6.11, 6.48], ["Si", 5.65, 2.98, 5.37], ["Si", 1.43, 11.88, 8.35], ["Si", 8.48, 3.4, 11.29], ["Si", 2.53, 8.35, 8.46], ["Si", 9.66, 0.44, 5.92], ["Si", 7.51, 5.39, 2.23], ["Si", 0.36, 9.01, 0.43], ["Si", 9.13, 6.61, 8.97], ["Si", 9.75, 10.41, 10.82], ["Si", 3.76, 7.66, 2.8], ["Si", 6.48, 8.02, 7.73], ["Si", 11.57, 2.39, 3.23], ["Si", 8.69, 5.37, 4.55], ["Si", 1.18, 10.85, 10.62], ["Si", 2.15, 4.33, 7.61], ["Si", 3.6, 1.07, 8.02], ["Si", 1.93, 10.54, 1.79], ["Si", 7.56, 5.6, 10.73], ["Si", 0.11, 1.79, 11.28], ["Si", 4.02, 0.12, 4.0], ["Si", 9.76, 3.14, 5.21], ["Si", 0.42, 7.95, 5.77], ["Si", 4.56, 3.37, 11.29], ["Si", 11.4, 7.01, 10.25], ["Si", 7.99, 8.76, 1.3], ["Si", 3.24, 7.15, 10.58], ["Si", 4.28, 0.99, 0.07], ["Si", 0.64, 0.95, 4.92], ["Si", 3.19, 1.44, 2.24], ["Si", 10.75, 7.08, 0.54], ["Si", 4.81, 5.19, 2.45], ["Si", 9.27, 12.06, 8.41], ["Si", 5.76, 10.15, 6.69], ["Si", 7.24, 9.63, 4.57], ["Si", 11.14, 9.52, 7.11], ["Si", 6.52, 10.66, 0.78], ["Cu", 4.22, 8.31, 6.89], ["Cu", 5.46, 9.59, 9.17], ["Cu", 3.32, 9.64, 10.37], ["Cu", 6.71, 7.66, 10.02], ["Cu", 6.19, 5.43, 4.34], ["Cu", 6.55, 1.89, 11.72], ["Cu", 10.98, 11.49, 4.34], ["Cu", 8.95, 7.84, 11.25], ["Cu", 0.18, 7.71, 8.09], ["Cu", 2.59, 0.26, 6.01], ["Cu", 9.89, 5.33, 11.03], ["Cu", 12.01, 6.02, 2.14], ["Cu", 3.5, 2.65, 6.27], ["Cu", 10.2, 0.66, 10.71], ["Cu", 6.47, 3.64, 9.78], ["Cu", 5.64, 8.66, 1.9], ["Cu", 11.8, 9.98, 2.61], ["Cu", 2.79, 8.55, 0.53], ["Cu", 0.86, 3.39, 9.45], ["Cu", 7.44, 9.84, 10.8], ["Cu", 7.67, 0.5, 1.64], ["Cu", 9.25, 1.67, 3.24], ["Cu", 3.55, 10.65, 7.99], ["Cu", 5.36, 2.54, 1.71], ["Cu", 5.14, 5.68, 10.56], ["Cu", 8.13, 1.71, 9.67], ["Cu", 11.36, 10.96, 9.11], ["Cu", 1.1, 8.54, 10.32], ["Cu", 2.71, 4.87, 11.07], ["Cu", 4.04, 10.7, 0.56], ["Cu", 4.35, 6.62, 0.62], ["Cu", 6.19, 1.29, 3.7], ["Cu", 9.23, 2.26, 7.46], ["Cu", 0.1, 3.31, 5.31], ["Cu", 11.04, 5.31, 4.38], ["Cu", 7.73, 1.69, 5.53], ["Cu", 1.22, 1.98, 7.17], ["Cu", 11.75, 11.74, 6.7], ["Cu", 1.54, 9.94, 6.67], ["Cu", 3.18, 0.05, 10.16], ["Cu", 10.16, 9.41, 0.81], ["Cu", 7.87, 10.09, 8.38], ["Cu", 11.47, 1.29, 8.65], ["Cu", 5.2, 0.57, 6.09], ["Cu", 8.72, 4.27, 8.75], ["Cu", 9.39, 10.01, 5.61], ["Cu", 9.68, 5.6, 6.78], ["Cu", 7.48, 7.57, 3.41], ["Cu", 5.99, 11.89, 8.36], ["Cu", 5.32, 8.21, 4.59], ["Cu", 2.37, 6.61, 6.64], ["Cu", 6.78, 6.98, 0.39], ["Cu", 1.44, 8.23, 2.56], ["Cu", 3.84, 10.37, 5.48], ["Cu", 10.14, 8.77, 9.17], ["Cu", 7.57, 11.52, 6.43], ["Cu", 3.89, 3.38, 3.77], ["Cu", 1.89, 0.26, 0.28], ["Cu", 3.81, 6.07, 4.54], ["Cu", 1.28, 6.33, 4.26], ["Cu", 2.38, 2.43, 11.3], ["Cu", 3.87, 10.01, 3.04], ["Cu", 9.62, 7.55, 5.07], ["Cu", 9.64, 6.55, 2.66], ["Cu", 0.47, 0.23, 2.59], ["Cu", 1.62, 10.76, 4.23], ["Cu", 7.55, 4.14, 6.45], ["Cu", 1.12, 2.26, 1.46], ["Cu", 8.33, 11.64, 4.0], ["Cu", 3.41, 3.25, 9.16], ["Cu", 3.22, 3.72, 1.37], ["Cu", 5.22, 3.96, 7.59], ["Cu", 1.4, 5.98, 9.28], ["Cu", 2.62, 8.4, 4.83], ["Cu", 6.14, 4.58, 0.46], ["Cu", 3.84, 5.92, 8.5], ["Cu", 10.53, 3.08, 10.1], ["Cu", 7.46, 6.71, 6.04], ["Cu", 11.62, 11.38, 0.26], ["Cu", 9.41, 9.31, 3.2], ["Cu", 7.51, 3.42, 3.83], ["Cu", 0.14, 5.56, 6.6], ["Cu", 9.73, 4.02, 2.49], ["Cu", 5.56, 11.51, 10.82], ["Cu", 5.14, 1.62, 9.69], ["Cu", 10.72, 1.5, 1.12], ["Cu", 6.68, 5.75, 8.43], ["Cu", 1.12, 6.71, 11.97], ["Cu", 1.18, 4.08, 3.15], ["Cu", 11.13, 5.24, 8.82], ["Cu", 2.42, 5.96, 2.03]]}, "run_times": ["melting and quenching, on the learned potential PET-MAD-XS, 3 runs (140 atoms): 1,453 to 1,473 s each on 4 vCPUs (AMD EPYC).", "relaxations with the learned potential PET-MAD, and not DFT, 3 runs (140 atoms): 19 to 42 s each on 4 vCPUs (Intel Xeon).", "PBEsol relaxation, in VASP, 6 runs (140 atoms): 346 to 3,096 s each on 32 vCPUs (AMD EPYC).", "r²SCAN single point with optical matrix elements, in VASP, 3 runs (140 atoms): 1,321 to 2,593 s each on 32 vCPUs (AMD EPYC).", "PBEsol single point with optical matrix elements, in VASP, 3 runs (140 atoms): 730 to 1,272 s each on 32 vCPUs (AMD EPYC, Intel Xeon).", "LDA single point with optical matrix elements, in VASP, 3 runs (140 atoms): 537 to 1,206 s each on 32 vCPUs (AMD EPYC, Intel Xeon)."]}